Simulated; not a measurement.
{"formula": "LiInTe2", "space_group": "I-42d", "property": "the gap and the moments in a hybrid functional", "method": {"name": "a hybrid functional, starting from the crystal as relaxed in r²SCAN+rVV10", "program": "dft", "settings": {"hybrid": "r2SCAN0"}, "run_in": "r²SCAN0", "as_run": ["The DFT code calculated the crystal as relaxed in r²SCAN+rVV10, with no atom moved, in r²SCAN0, which has 25% exact exchange at every range, with the rest of exchange and correlation from r²SCAN."], "in_general": "Bands and any moments are made self-consistent in the hybrid from the ground state's magnetic order, with atoms held and without spin–orbit coupling. The less a crystal screens, the more exact exchange it needs. In our tests against 125 nonmagnetic solids' measured gaps, HSE06 was mostly nearer where PBE0 gave under 5 eV, which averaged 0.5 too wide. PBE0 was nearer above. Beyond 6.5 eV both fell short. The DFT code gives the levels and the moments, and our own scripts find the band edges among them.", "caveats": ["Spin–orbit coupling, which is left out, may narrow this gap. In our tests on 257 tellurides, pooled over methods from PBE and r²SCAN to hybrids and G₀W₀, it took 0.2 eV off the gap in the median, and up to 0.6."]}, "notes": ["The DFT code calculated the crystal as relaxed in r²SCAN+rVV10, with no atom moved, in r²SCAN0, which has 25% exact exchange at every range, with the rest of exchange and correlation from r²SCAN."], "structure": {"cell": {"a": 6.441, "c": 12.598}, "sites": [["Li", "4a", 0, 0, 0], ["In", "4b", 0, 0, 0.5], ["Te", "8d", 0.2422, 0.25, 0.125]], "relaxed_in": "r²SCAN+rVV10", "starting_structure": "a calculated one from the Materials Project"}, "values": {"band_gap_by_r²SCAN0_in_eV": 3.2}, "notes_on_the_results": {"notes": ["Band gap (r²SCAN0): 3.20 eV, direct, at Γ. Spin–orbit coupling, which is left out, may narrow this gap. In our tests on 257 tellurides, pooled over methods from PBE and r²SCAN to hybrids and G₀W₀, it took 0.2 eV off the gap in the median, and up to 0.6. r²SCAN+rVV10's own gap is 1.93 eV, and direct."]}, "run_times": {"this_calculation": ["r²SCAN0 single point with band energies (8 atoms, 32 k-points, bands at 2 k-points): 36 s on 16 vCPUs (Intel Xeon)."]}}